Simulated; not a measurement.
{"material": "amorphous Si₇₈Zr₂₂ oxynitride with 63% N", "family": "silicate glasses and oxynitrides", "design": {"base": "Si", "second": "Zr", "second_percent": 22, "third": null, "third_percent": 0, "fourth": null, "fourth_percent": 0, "nitrogen": 63}, "nominal_atomic_percent": {"N": 38.01, "O": 22.32, "Si": 30.94, "Zr": 8.73}, "method": "One cell of this glass, which learned potentials quenched from the melt and DFT then relaxed. One cell's values scatter about the glass's. Springs kept the hot anions from pairing. So fast a quench leaves more disorder than a real glass has, and the composition may really crystallise or unmix. VASP then calculated the cells in r²SCAN+rVV10 at one k-point, without spin. A cell counts as relaxed if no force is over 0.15 eV/Å. A learned potential proposes how the ions follow a strain or a field, and directions in which it slides are pinned. That can leave one cell's modulus a fifth too high. The moduli are Voigt's averages, an upper bound. Neighbours are counted within 1.32 times the cation's usual distance to its three nearest anions, and their means are over the cations. The mean bond length averages each kind of bond's median. The formation energy is from the elements' crystals and molecules, whose runs had their own cutoff and k-meshes, with no correction. The electrons' responses are plain r²SCAN's. The spectrum is of independent electrons on a finer mesh, with the empty bands raised by HSE06's shift. Tauc's line is fitted where α is 30,000 to 200,000 per cm, and no gap is given where it ends well below the cells' lowest transitions. The index is at 633 nm, from ε∞ in a finite field, with that spectrum's dispersion.", "check_against_measurements": {"summary": "Against measurements on dense films and bulk glasses of oxides and oxynitrides, this method's mean error, and its root-mean-square error in a change, were: density 1% low and 5% (45 cases); Young's modulus 18% low and 21% (29 cases); index 1% high and 3% (34 cases); dielectric constant κ 3% low and 37% (76 cases); Tauc gap 13% low and 23% (31 cases, and 1 with no value). Over amorphous materials of all sorts, they were 1% high and 2% for 50 bond lengths, and 1% high and 13% for 53 coordination numbers. No formation energy or thermal conductivity was compared.", "properties": {"density": {"bar": "met", "least_change_taken_as_resolved": "12%"}, "Young's modulus": {"bar": "missed, with an error in a change of 21% (23% among films), against a bar of 11% and 64% for predicting no change", "least_change_taken_as_resolved": "26%"}, "refractive index": {"bar": "missed, with an error in a change of 4.1% among films, against a bar of 3.5% and 19% for predicting no change", "least_change_taken_as_resolved": "7%"}, "dielectric constant κ": {"bar": "missed, with an error in a change of 37% (45% among films), against a bar of 15% and 90% for predicting no change", "least_change_taken_as_resolved": "45%"}, "Tauc gap": {"bar": "missed, with an error in a change of 23%, against a bar of 9% and 39% for predicting no change", "least_change_taken_as_resolved": "26%"}, "mean bond length": {"bar": "missed, with an error in a change of 2.7% among films, against a bar of 2% and 22% for predicting no change", "least_change_taken_as_resolved": "4%"}, "mean coordination number": {"bar": "missed, with an error in a change of 13% (15% among films), against a bar of 10% and 69% for predicting no change", "least_change_taken_as_resolved": "17%"}}}, "atoms_in_the_cell": {"N": 38, "O": 23, "Si": 31, "Zr": 9}, "density_g_per_cm3": 3.443, "youngs_modulus_gpa": 155.387, "mean_coordination": 4.275, "mean_bond_length_angstrom": 1.832, "formation_energy_ev_per_atom": -1.844, "static_dielectric_constant": 9.625, "refractive_index": 2.03, "tauc_gap_ev": 3.755, "bulk_modulus_gpa": 115.449, "shear_modulus_gpa": 60.904, "electronic_dielectric_constant": 3.963, "hse06_gap_between_levels_at_gamma_ev": 3.499, "failures": [], "structure_from_the_learned_potential": {"cubic_cell_side_angstrom": 10.784, "positions_angstrom": {"N": [[7.21, 6.532, 2.228], [6.624, 1.201, 1.359], [10.308, 2.793, 2.408], [4.33, 2.025, 2.23], [7.202, 9.236, 0.86], [7.074, 0.147, 9.636], [9.856, 7.943, 7.491], [2.951, 10.607, 2.627], [2.196, 8.242, 1.254], [8.457, 4.467, 0.849], [9.216, 0.576, 0.771], [7.255, 1.181, 6.833], [5.817, 3.992, 1.547], [5.724, 7.698, 8.881], [7.969, 2.843, 3.635], [9.405, 10.637, 7.004], [6.151, 8.91, 3.51], [8.452, 7.488, 4.548], [3.146, 5.628, 5.643], [7.732, 6.017, 7.756], [6.702, 3.086, 8.71], [1.19, 9.944, 7.486], [4.803, 3.818, 4.591], [3.857, 10.413, 10.725], [10.719, 6.295, 1.274], [0.155, 3.822, 10.669], [4.999, 8.09, 1.111], [9.697, 5.255, 3.624], [3.152, 8.092, 5.202], [4.975, 0.658, 8.227], [7.053, 8.796, 6.527], [3.604, 6.393, 10.495], [3.584, 6.261, 2.753], [0.487, 2.004, 7.729], [4.588, 2.465, 10.193], [5.018, 0.875, 5.091], [10.452, 2.997, 5.145], [4.434, 3.003, 7.113]], "O": [[2.863, 0.717, 6.636], [0.274, 8.733, 5.042], [7.91, 10.311, 4.801], [1.171, 6.498, 3.936], [1.177, 10.604, 0.514], [4.872, 5.038, 8.703], [6.446, 5.902, 10.567], [0.979, 0.747, 4.937], [5.357, 6.807, 6.45], [9.132, 3.532, 8.131], [2.225, 2.461, 3.596], [9.707, 5.905, 9.594], [1.484, 4.467, 2.281], [3.065, 7.271, 7.921], [10.305, 8.749, 0.814], [2.424, 1.242, 9.141], [10.178, 9.979, 9.427], [2.186, 3.23, 5.877], [10.407, 5.531, 7.128], [7.56, 3.837, 6.189], [1.144, 7.322, 9.804], [2.005, 5.027, 8.681], [1.926, 2.14, 1.125]], "Si": [[6.546, 7.373, 7.423], [4.407, 1.251, 6.694], [10.396, 10.277, 0.21], [2.426, 6.487, 9.221], [2.856, 6.677, 4.245], [7.853, 10.371, 6.467], [10.35, 9.549, 7.878], [1.639, 0.769, 7.816], [9.564, 3.43, 3.804], [5.154, 6.308, 9.71], [7.291, 8.779, 4.76], [9.392, 6.451, 8.095], [0.706, 7.683, 0.567], [0.428, 5.636, 2.749], [9.877, 5.131, 0.23], [5.032, 3.426, 8.738], [0.756, 3.222, 1.353], [5.409, 2.391, 0.966], [7.629, 0.034, 0.46], [2.577, 9.929, 1.04], [8.409, 6.361, 3.362], [3.74, 7.024, 6.457], [3.588, 7.203, 1.279], [3.921, 0.945, 9.647], [6.958, 5.184, 1.107], [6.637, 1.27, 8.454], [2.745, 1.499, 2.385], [3.643, 3.987, 5.865], [1.225, 2.335, 4.915], [6.432, 8.202, 1.973], [7.665, 4.214, 7.766]], "Zr": [[5.627, 9.316, 10.161], [1.835, 9.799, 5.496], [9.486, 1.935, 6.718], [5.076, 0.052, 3.226], [8.433, 2.438, 1.573], [6.474, 2.619, 5.051], [10.316, 7.064, 5.566], [0.393, 3.898, 8.546], [4.098, 4.157, 2.791]]}}, "structure_relaxed_by_dft": {"cubic_cell_side_angstrom": 10.772, "positions_angstrom": {"N": [[7.197, 6.521, 2.207], [6.62, 1.19, 1.363], [10.304, 2.791, 2.409], [4.339, 2.015, 2.242], [7.21, 9.209, 0.83], [7.071, 0.14, 9.626], [9.842, 7.937, 7.482], [2.955, 10.59, 2.637], [2.19, 8.225, 1.257], [8.438, 4.439, 0.846], [9.213, 0.583, 0.778], [7.217, 1.167, 6.825], [5.797, 3.99, 1.561], [5.719, 7.69, 8.863], [7.979, 2.842, 3.655], [9.385, 10.639, 6.996], [6.146, 8.893, 3.491], [8.466, 7.492, 4.519], [3.144, 5.622, 5.63], [7.721, 5.997, 7.733], [6.684, 3.069, 8.706], [1.187, 9.924, 7.474], [4.806, 3.807, 4.597], [3.837, 10.406, 10.711], [10.683, 6.29, 1.288], [0.171, 3.84, 10.646], [4.989, 8.102, 1.099], [9.7, 5.257, 3.635], [3.157, 8.092, 5.19], [4.949, 0.657, 8.233], [7.049, 8.777, 6.502], [3.604, 6.384, 10.474], [3.605, 6.256, 2.741], [0.452, 1.995, 7.701], [4.568, 2.469, 10.188], [5.008, 0.861, 5.076], [10.455, 3.004, 5.159], [4.423, 2.988, 7.113]], "O": [[2.846, 0.715, 6.632], [0.276, 8.739, 5.062], [7.899, 10.308, 4.784], [1.184, 6.51, 3.924], [1.173, 10.596, 0.525], [4.867, 5.033, 8.669], [6.436, 5.865, 10.533], [0.988, 0.752, 4.886], [5.35, 6.786, 6.439], [9.128, 3.523, 8.183], [2.266, 2.483, 3.615], [9.654, 5.931, 9.607], [1.49, 4.467, 2.277], [3.058, 7.273, 7.909], [10.285, 8.742, 0.819], [2.397, 1.263, 9.125], [10.164, 9.979, 9.417], [2.185, 3.232, 5.893], [10.408, 5.523, 7.14], [7.615, 3.77, 6.209], [1.134, 7.296, 9.801], [2.029, 5.012, 8.659], [1.938, 2.145, 1.136]], "Si": [[6.544, 7.356, 7.405], [4.395, 1.24, 6.682], [10.381, 10.266, 0.214], [2.423, 6.48, 9.208], [2.868, 6.68, 4.23], [7.836, 10.356, 6.453], [10.33, 9.543, 7.864], [1.608, 0.764, 7.81], [9.577, 3.434, 3.816], [5.149, 6.298, 9.686], [7.292, 8.766, 4.733], [9.375, 6.448, 8.097], [0.694, 7.669, 0.578], [0.431, 5.634, 2.753], [9.857, 5.125, 0.23], [5.018, 3.42, 8.734], [0.754, 3.221, 1.341], [5.402, 2.39, 0.973], [7.635, 0.024, 0.459], [2.567, 9.916, 1.05], [8.41, 6.357, 3.333], [3.732, 7.021, 6.442], [3.59, 7.195, 1.266], [3.887, 0.958, 9.645], [6.941, 5.17, 1.101], [6.622, 1.26, 8.447], [2.75, 1.499, 2.399], [3.643, 3.984, 5.869], [1.232, 2.343, 4.915], [6.433, 8.186, 1.953], [7.664, 4.201, 7.785]], "Zr": [[5.613, 9.324, 10.124], [1.848, 9.808, 5.474], [9.438, 1.957, 6.711], [5.084, 0.032, 3.219], [8.417, 2.432, 1.595], [6.474, 2.607, 5.042], [10.31, 7.062, 5.56], [0.41, 3.895, 8.52], [4.061, 4.148, 2.807]]}}, "run_times": ["melt and quench on the learned potential PET-MAD-S 1.6 (with VASP's single points, to correct its pressure), 6 runs (98 to 103 atoms): 5,703 to 8,272 s each on 4 vCPUs (AMD EPYC).", "r²SCAN+rVV10 relaxation in VASP, 6 runs (98 to 103 atoms): 228 to 589 s each on 16 vCPUs (AMD EPYC, Intel Xeon).", "r²SCAN response to a field in VASP, 4 runs (101 to 103 atoms): 1,649 to 2,301 s each on 16 vCPUs (AMD EPYC).", "r²SCAN+rVV10 force constants in VASP, 4 runs (101 to 103 atoms): 510 to 748 s each on 16 vCPUs (AMD EPYC).", "r²SCAN+rVV10 elastic constants in VASP, 6 runs (98 to 103 atoms): 624 to 1,195 s each on 16 vCPUs (AMD EPYC).", "HSE06 levels in VASP, 4 runs (101 to 103 atoms): 125 to 191 s each on 16 vCPUs (AMD EPYC).", "r²SCAN optical spectrum in VASP, 4 runs (101 to 103 atoms): 521 to 867 s each on 16 vCPUs (AMD EPYC)."]}